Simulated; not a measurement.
{"formula": "CsRb2CuO2", "space_group": "I4/mmm", "property": "band gap", "method": {"name": "HSE06, without phonons or spin–orbit coupling, but for the values that name the coupling", "program": "dft", "known_error": "In our tests on 80 compounds of Cu or Ag, HSE06 missed the measured gap by 0.35 eV on average, and was usually too narrow."}, "notes": ["The remaining notes are on the crystal's structure and ground state.", "r²SCAN binds monovalent Cu in oxides too weakly against divalent Cu and the metal, by about 0.1 eV for each Cu atom in our test against measurement. So it makes Cu₂O unstable against CuO and Cu, though the real one is stable."], "structure": {"cell": {"a": 5.003, "c": 11.862}, "sites": [["Cs", "2a", 0, 0, 0], ["Rb", "4d", 0, 0.5, 0.25], ["Cu", "2b", 0, 0, 0.5], ["O", "4e", 0, 0, 0.3501]], "relaxed_in": "r²SCAN+rVV10", "starting_structure": "a calculated one, made by putting other elements into a structure from the Materials Project or the Crystallography Open Database and relaxing it with the learned potential PET-OMat"}, "values": {"band_gap_eV": 2.84, "gap_type": "direct", "valence_top_at": "Γ", "conduction_bottom_at": "Γ", "least_direct_gap_eV": 2.84, "band_gap_with_spin_orbit_eV": 2.82}, "ground_state": {"method": "r²SCAN+rVV10", "program": "dft", "energy_above_hull_meV_per_atom": 35, "band_gap_eV": 1.66, "magnetic_order": "none"}, "notes_on_the_results": {"notes": ["The gap with spin–orbit coupling is HSE06's, less the 0.02 eV that the coupling takes from the gap in r²SCAN on this structure.", "The remaining notes are on the crystal's structure and ground state.", "The crystal's relaxation began in space group I4mm with 6 atoms in the primitive cell, and ended within 0.03 Å of the higher symmetry of space group I4/mmm."]}, "run_times": {"this_property": ["HSE06 single point with band energies (6 atoms, 75 k-points, bands at 5 k-points): 13 s on 16 vCPUs (Intel Xeon).", "r²SCAN single point, 2 runs (6 atoms): 3 s (75 k-points) and 13 s (256 k-points) on 4 vCPUs.", "r²SCAN single point with band energies, 2 runs (6 atoms, 75 k-points): 3 s (bands at 3 k-points) and 12 s (bands at 55 k-points) on 4 vCPUs.", "r²SCAN+SOC single point with band energies (6 atoms, 75 k-points, with a search for the band edges over many further k-points): 9 s on 16 vCPUs (Intel Xeon).", "Together these used 7.9 vCPU-minutes.", "Of these, the runs added for a study of the band edges with spin–orbit coupling (methods run: r²SCAN, r²SCAN+SOC) used 4.5 vCPU-minutes.", "A calculation may also rest on runs that weren't added for it."]}}